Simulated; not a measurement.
{"formula": "EuAl3(BO3)4", "space_group": "C2", "property": "magnetic ground state among collinear orders", "method": {"name": "r²SCAN", "program": "dft", "known_error": "On compounds whose moments are Eu's in our tests, it told rightly whether a magnet has a net moment or is an antiferromagnet in 40 of 65, gave a net moment to 25 of the 51 antiferromagnets, and gave moments to all 6 that have no magnetic order. Its competing phases and elements may have used one too. Put on one zero, their energies agreed within 0.13 meV per atom in nine of ten, but about one magnetic run in fifty ended in another state."}, "notes": ["The moments are spins alone, and a site's is that within a sphere whose radius is about 0.4 of its atom's shortest bond.", "r²SCAN puts Eu's filled 4f levels too high, which narrows the gap of a compound of divalent Eu or closes it, and its volume can be 5% too small. It also binds trivalent Eu too weakly, by about 0.6 eV for each Eu atom beyond its usual error, in our test against measurement.", "Beside the open 4f shell of trivalent Ce, Eu or Yb, the gap in r²SCAN usually opens at the 4f levels, and was 4 to 8 times too narrow in our tests on five oxides."], "caution": "Some of these results are doubtful; see the notes after them.", "structure": {"cell": {"a": 7.308, "b": 9.226, "c": 5.925, "beta": 114.28}, "sites": [["Eu", "2a", 0, 0, 0], ["Al", "2a", 0, 0.5759, 0], ["Al", "4c", 0.2191, 0.2378, 0.5493], ["B", "2b", 0, 0.519, 0.5], ["B", "2b", 0, 0.9587, 0.5], ["B", "4c", 0.2175, 0.2945, 0.0569], ["O", "2b", 0, 0.1084, 0.5], ["O", "2b", 0, 0.3689, 0.5], ["O", "4c", 0.074, 0.5931, 0.3518], ["O", "4c", 0.1031, 0.8898, 0.3863], ["O", "4c", 0.1703, 0.2135, 0.2174], ["O", "4c", 0.1985, 0.442, 0.0362], ["O", "4c", 0.2, 0.728, 0.0897]], "relaxed_in": "r²SCAN", "starting_structure": "a calculated one from the Materials Project"}, "values": {"magnetic_order": "ferromagnetic", "kind_of_order_is_decided_in_this_method": false, "net_moment_μB_per_formula_unit": 6.0, "magnetisation_T": 0.38, "site_moments_μB": {"Eu": 5.97}, "list_of_orders_from_another_structure_or_filling": [{"order": "parallel spins", "energy_meV_per_magnetic_atom": 0}, {"order": "spins opposed in none of the Eu–Eu pairs at 5.88 Å and all at 5.93 Å", "energy_meV_per_magnetic_atom": 0.3}, {"order": "spins opposed in half of the Eu–Eu pairs at 5.88 Å and none at 5.93 Å", "energy_meV_per_magnetic_atom": 1.0}, {"order": "spins opposed in all of the Eu–Eu pairs at 5.88 Å and all at 5.93 Å", "energy_meV_per_magnetic_atom": 1.7}]}, "ground_state": {"method": "r²SCAN", "program": "dft", "energy_above_hull_meV_per_atom": 0}, "notes_on_the_results": {"notes": ["By their coarse meshes of k-points, the list's energies can be several meV off.", "The runs in the list of orders had another structure, spin state or filling of the orbitals than the ground state, so their energies don't measure the coupling of its spins.", "The crystal's relaxation began in space group R32 with 20 atoms in the primitive cell, and didn't keep that symmetry.", "Its Eu has a moment of about 6 μB, which marks it as trivalent, or nearly so. The real trivalent ion has no moment in its ground state, since its orbital moment, which is left out here, cancels its spin. r²SCAN also puts its one empty majority-spin 4f level at or just above the Fermi level, which closes any real gap or makes it far too narrow.", "The magnetic order is undecided, since the lowest states are too close to rank with confidence. One of them has opposed spins and no net moment, and the values are for another.", "This is the lowest state found from 12 collinear starts. The list's distances and energies, per Eu, are from rougher runs with fewer k-points, on one structure close to the final one. With the two compared states relaxed and with the full k-points, the best other state lies 0.3 meV per Eu higher. In the rougher runs, an opposed order at +0.3 meV per Eu has a gap in r²SCAN that is 0.06 eV wider than parallel spins'. The list leaves out further states, from +1.9 up.", "The starting structure's symmetry leaves electrons in a partly filled degenerate level, so strains that split it were tried too, and led to this state.", "Parallel spins gain 160 meV per Eu on leaving the crystal's symmetry, under which the electrons share a degenerate level's orbitals equally. That comes from filling some of those orbitals rather than others, together with the distortion, and mostly from the filling if the atoms hardly move.", "Spin–orbit coupling, which the search of orders leaves out, splits an f shell's levels by itself, so the real crystal may gain nothing by distorting."]}}